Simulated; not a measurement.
{"formula": "Sr4P2Te", "space_group": "Fd-3m", "property": "Seebeck coefficient against doping and temperature", "of": {"carriers": "holes"}, "method": {"name": "Boltzmann equation at a constant relaxation time, on HSE06's bands with spin–orbit coupling, as our own script fitted them to its levels and r²SCAN's", "program": "The DFT code and BoltzTraP2 26.3.1", "known_error": "In our only tests with gaps over 1 eV in r²SCAN, on three oxides and TiCoSb, whose gaps reach 2.2 eV, it fell short of all 14 measured coefficients, typically by a third."}, "notes": ["BoltzTraP2 interpolated the bands from 41 k-points that symmetry leaves distinct, and misses further points near the edges by about 4 meV.", "Each mass is that of one parabolic band with as many holes and the same conductivity or Seebeck coefficient.", "While one sign of carrier conducts, the coefficient depends on how the relaxation time changes with energy, and not on its length. The second set of values has scattering in proportion to the density of states, which in doped crystals missed measurements by more, nearly always falling short, and sometimes had the wrong sign.", "Doping only moves the Fermi level in the static crystal's bands, which is crude at 10²¹ per cm³. Phonon drag and polarons are left out, and whether the crystal can be so doped or so heated isn't calculated.", "The remaining notes are on the crystal's structure and ground state.", "The gap in r²SCAN+rVV10 is typically 20 to 30% too narrow, by our tests."], "caution": "Some of these results are doubtful; see the notes after them.", "values": {"net_doping_per_cm3": [1e+18, 1e+19, 1e+20, 1e+21], "seebeck_coefficient_microvolt_per_K": {"300 K": [710, 511, 313, 112], "600 K": [760, 562, 363, 164], "900 K": [797, 599, 400, 203]}, "seebeck_coefficient_with_scattering_by_density_of_states_microvolt_per_K": {"300 K": [694, 496, 298, 100], "600 K": [745, 547, 348, 148], "900 K": [783, 585, 386, 189]}, "conductivity_over_relaxation_time_1e18_per_ohm_m_s": {"300 K": [0.0084, 0.084, 0.82, 6.9], "600 K": [0.0055, 0.055, 0.54, 4.7], "900 K": [0.004, 0.04, 0.39, 3.6]}, "fermi_level_below_the_valence_band_top_eV": {"300 K": [-0.16, -0.11, -0.04, 0.03], "600 K": [-0.38, -0.26, -0.14, 0.0], "900 K": [-0.6, -0.43, -0.25, -0.06]}, "conductivity_mass_in_electron_masses": {"300 K": [3.4, 3.4, 3.4, 4.1], "600 K": [5.1, 5.1, 5.2, 5.9], "900 K": [7.1, 7.1, 7.1, 7.9]}, "seebeck_mass_in_electron_masses": {"300 K": [5.3, 5.3, 5.2, 4.1], "600 K": [3.9, 3.9, 3.9, 3.5], "900 K": [3.5, 3.5, 3.5, 3.3]}, "highest_power_factor_over_relaxation_time_1e10_W_per_m_K2_s": {"300 K": 11, "600 K": 13, "900 K": 15}, "doping_at_that_power_factor_per_cm3": {"300 K": 4e+20, "600 K": 7e+20, "900 K": 1e+21}, "seebeck_coefficient_at_that_power_factor_microvolt_per_K": {"300 K": 189, "600 K": 194, "900 K": 203}, "gap_of_these_bands_eV": 2.08}, "structure": {"origin_choice": 2, "cell": {"a": 13.007}, "sites": [["Sr", "32e", 0.2322, 0.2322, 0.2322], ["P", "16c", 0, 0, 0], ["Te", "8b", 0.375, 0.375, 0.375]], "relaxed_in": "r²SCAN+rVV10", "starting_structure": "a calculated one from the Alexandria database"}, "ground_state": {"method": "r²SCAN+rVV10", "program": "dft", "energy_above_hull_meV_per_atom": 77, "magnetic_order": "none"}, "notes_on_the_results": {"notes": ["The bands are r²SCAN's, corrected by a fit to HSE06's own levels at 34 k-points. Near the edges the fit misses a point that is left out of it by about 2 meV, on average.", "The bands have a gap of 2.08 eV, against a gap of 1.74 eV in r²SCAN with spin–orbit coupling.", "Within 0.3 eV of their top, the valence bands have maxima at Γ (one valley, shared by 2 bands), at Γ (one valley, 0.04 eV lower), at Γ (one valley, shared by 2 bands, 0.20 eV lower), at Γ (one valley, 0.24 eV lower) and further off at other points. Valleys with a barrier of under 15 meV between them count as one.", "The highest power factor is sought among the dopings of 10¹⁷ to 10²¹ per cm³ that give the coefficient the carriers' own sign, and leave the Fermi level within 0.5 eV of the gap. At 900 K it is still rising at one of those limits.", "The remaining notes are on the crystal's structure and ground state.", "The crystal's relaxation began in space group I4_1/amd with 14 atoms in the primitive cell, and ended within 0.03 Å of the higher symmetry of space group Fd-3m."]}, "run_times": {"this_property": ["r²SCAN single point, 2 runs (14 atoms): 8 s (16 k-points) and 14 s (75 k-points) on 4 vCPUs (AMD EPYC).", "r²SCAN single point with band energies (14 atoms, 16 k-points, bands at 37 k-points): 10 s on 16 vCPUs (AMD EPYC).", "r²SCAN single point with band energies (14 atoms, 16 k-points, bands at 20 k-points): 15 s on 4 vCPUs (AMD EPYC).", "r²SCAN+SOC single point with band energies, 4 runs (14 atoms, 16 k-points): from 14 s (bands at 4 k-points) to 59 s (bands at 49 k-points) on 16 vCPUs (Intel Xeon), summing to 2.0 min.", "Gaussian-process model of a hybrid's correction to the bands, 3 runs: 1 s each on 4 vCPUs (Intel Xeon), summing to 3 s.", "HSE06+SOC single point with band energies, 2 runs (14 atoms, 2×2×2 k-mesh, light settings): 3.1 min (bands at 12 k-points) and 3.2 min (bands at 18 k-points) on 32 vCPUs (Intel Xeon).", "BoltzTraP2, band interpolation and Boltzmann transport (14 atoms, 16 bands, 41 irreducible k-points): 4 s on 4 vCPUs (Intel Xeon).", "BoltzTraP2, band interpolation and search for valleys (14 atoms, 16 bands, 41 irreducible k-points): 2 s on 4 vCPUs (Intel Xeon).", "Together these used 4.0 vCPU-hours."]}}